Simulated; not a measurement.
{"formula": "RbNiUTe3", "space_group": "P2_1/m", "property": "electric field gradients and quadrupole couplings", "method": {"name": "r²SCAN+rVV10", "program": "our DFT code", "known_error": "In our tests on 74 crystals, none a known magnet or with a U, 83 quadrupole couplings lay typically 10% from the measured ones, but small ones can be far off, and in four salts with nearly degenerate d orbitals Fe's Mössbauer splittings were mostly 1.6 to 3 times too large."}, "notes": ["The gradients are for atoms at rest. Vzz is the tensor's principal value of largest size. A coupling is the size of eQVzz/h, for the isotope's tabulated quadrupole moment Q (Stone, IAEA, INDC(NDS)-0833, 2021). A site's number counts its element's sites in the structure's order.", "Spin–orbit coupling is left out, which can move the gradients at and beside U and Te. In our tests it moved some heavy elements' by next to nothing, and Bi's in Bi₂Se₃ by over half.", "The gradient at Ni is less sure than the known error says. In our repeats of gradients over 0.3 × 10²¹ V/m² that passed our other checks, our DFT code's and VASP's sizes differed by over a quarter at 17 of 48 sites of Ni and 12 of 44 of Ir, against 4% of all others.", "The gradients are those of the magnetic state, whose order, uneven filling of the orbitals or slight distortion can give a site a gradient or an asymmetry that the structure's symmetry forbids. Where it makes a site's atoms differ, the largest is given. An NQR line leaves out the hyperfine field of that order, which would split it.", "The remaining notes are on the crystal's structure and ground state.", "A partly filled 5f shell has several states in r²SCAN, and a calculation can end in one that is up to 0.1 eV per atom above the lowest, with another gap and another ranking of the magnetic orders. In our tests, r²SCAN's volumes for metals with moments on uranium ran from 4% too small to 7% too large.", "DFT can miss strong correlation in the 5f bands of uranium, so the real states at the Fermi level may be quite different.", "r²SCAN+rVV10 can give a metal moments that are too large, or that the real one lacks, and can choose the wrong order."], "caution": "Some of these results are doubtful; see the notes after them.", "values": {"sites": {"Rb": {"Vzz_1e21_V_per_m2": -2.14, "asymmetry": 0.32, "Vzz_axis": "at 37° to its shortest bond (to Te)", "isotope": "87Rb", "quadrupole_coupling_size_MHz": 6.91, "highest_NQR_line_MHz": 3.51}, "Ni": {"Vzz_1e21_V_per_m2": -6.64, "asymmetry": 0.82, "isotope": "61Ni", "quadrupole_coupling_size_MHz": 26.0, "highest_NQR_line_MHz": 14.4}, "U": {"Vzz_1e21_V_per_m2": null}, "Te1": {"Vzz_1e21_V_per_m2": 14.3, "asymmetry": 0.17}, "Te2": {"Vzz_1e21_V_per_m2": 2.42, "asymmetry": 0.68}, "Te3": {"Vzz_1e21_V_per_m2": -26.0, "asymmetry": 0.24}}}, "structure": {"cell": {"a": 10.159, "b": 4.195, "c": 10.224, "beta": 113.11}, "sites": [["Rb", "2e", 0.2124, 0.25, 0.2449], ["Ni", "2e", 0.0855, 0.25, 0.5946], ["U", "2e", 0.6848, 0.25, 0.1553], ["Te", "2e", 0.1053, 0.25, 0.8567], ["Te", "2e", 0.531, 0.25, 0.8242], ["Te", "2e", 0.8162, 0.25, 0.4774]], "relaxed_in": "r²SCAN+rVV10", "starting_structure": "a calculated one from the Alexandria database"}, "ground_state": {"method": "r²SCAN+rVV10", "program": "our DFT code", "energy_above_hull_meV_per_atom": 56, "magnetic_order": "ferrimagnetic"}, "notes_on_the_results": {"notes": ["In 10²¹ V/m², Vzz comes out as +3.33 (asymmetry 0.72) at U. That isn't given as a value, since the f shell may be partly filled, and this calculation can't be relied on for which of its orbitals are filled.", "At Ni, Te1, Te2 and Te3, a coarser mesh of k-points may change the gradient by up to a quarter, or by 0.04 × 10²¹ V/m² where it is small.", "Where the asymmetry is near 1, Vzz's sign and axis say little.", "The remaining notes are on the crystal's structure and ground state.", "The ground state's moments on uranium are the spins alone, without the orbital moments that spin–orbit coupling brings. The real moments on uranium, and their order, may be quite different, and in many such metals they vanish."]}, "run_times": {"this_property": ["Our DFT code, r²SCAN+rVV10 single point with electric field gradients, 2 runs (12 atoms, spin-polarised): 2.4 min (240 k-points) and 5.5 min (480 k-points) on 16 vCPUs (Intel Xeon)."]}}